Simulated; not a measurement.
{"formula": "AuAlS2", "space_group": "R-3m", "property": "relaxed structure and formation energy", "method": {"name": "r²SCAN", "program": "our DFT code", "known_error": "On compounds other than oxides and halides in our tests, it missed measured formation enthalpies by 0.06 eV per atom and volumes by 1.6% on average. Its competing phases and elements may have used one too. Put on one zero, their energies agreed within 0.13 meV per atom in nine of ten, but about one magnetic run in fifty ended in another state."}, "notes": ["A learned potential took the relaxation's first steps, and DFT finished it. No distortion of lower symmetry was looked for, except any that an order of spins or orbitals brings, so the crystal may be unstable against one.", "The values with spin–orbit coupling rest on a further run, with no atom moved. All the others leave it out. In our tests on six compounds, our DFT code and VASP differed by 0.01 eV per atom on average in the coupling's effect on the formation energy.", "The hull is built from a list of measured and predicted phases of these elements, in the same method. Most of those were relaxed by a learned potential and then loosely by DFT, which in a few left the potential's cell as it was.", "In our tests the cohesive energies of 22 transition metals missed by 0.4 eV per atom on average, and a compound carries its elements' errors in proportion.", "The formation energy is relative to fcc Au, fcc Al and orthorhombic S₈.", "The gap in r²SCAN is typically 20 to 30% too narrow, by our tests."], "structure": {"cell": {"a": 3.541, "c": 21.426}, "sites": [["Au", "3a", 0, 0, 0], ["Al", "3b", 0, 0, 0.5], ["S", "6c", 0, 0, 0.1074]], "relaxed_in": "r²SCAN", "before_relaxation": {"source": "a calculated one from the Open Quantum Materials Database", "space_group": "R-3m", "cell": {"a": 3.563, "c": 21.559}, "sites": [["Au", "3a", 0, 0, 0], ["Al", "3b", 0, 0, 0.5], ["S", "6c", 0, 0, 0.1076]]}}, "values": {"formation_energy_eV_per_atom": -0.857, "energy_above_hull_meV_per_atom": 0, "cohesive_energy_eV_per_atom": 4.09, "band_gap_eV": 2.0, "gap_is_direct": false, "least_direct_gap_eV": 2.49, "density_g_per_cm3": 6.17, "volume_Å3_per_atom": 19.39, "magnetic_order": "none", "formation_energy_with_spin_orbit_eV_per_atom": -0.847, "band_gap_with_spin_orbit_eV": 1.93, "least_direct_gap_with_spin_orbit_eV": 2.27, "dimensions_of_bonding": 3, "is_polar": false, "nearest_neighbours_Å": {"Au–S": 2.3, "Al–S": 2.41}, "neighbours": {"Au": "2 S at 2.30 Å (180° apart)", "Al": "6 S at 2.41 Å [AlS₆ octahedron, angles 85 to 95°]", "S": "1 Au at 2.30 Å and 3 Al at 2.41 Å"}, "shortest_distances_of_other_pairs_Å": {"Au–Au": 3.54, "Al–Al": 3.54}, "lowest_mixture_of_other_formulas": [{"formula": "Al2S3", "space_group": "I4_1/amd", "share_of_atoms": 0.625, "formation_energy_eV_per_atom": -1.244, "structure_is_from": "the Materials Project"}, {"formula": "Au2S", "space_group": "Pn-3m", "share_of_atoms": 0.375, "formation_energy_eV_per_atom": -0.112, "structure_is_from": "the Materials Project"}], "energy_above_that_mixture_meV_per_atom": -38}, "notes_on_the_results": {"notes": ["Through its 6 S, Al shares edges with 6 Al. That count leaves out Au.", "Learned potentials relaxed some other structures of this formula and put them higher, and DFT didn't calculate them. The nearest is in space group I-42d, and is estimated to lie about 140 meV per atom higher.", "The relaxed crystal is itself among the listed phases, one from OQMD.", "No moments survive from a start with parallel spins.", "The band gap is indirect, from a point near k = (0, 0.15, 1.03) to the zone-boundary point k = (0.5, 0, 0.5). The least direct gap lies at the zone-boundary point k = (0.5, 0, 0.5). Here k is in the reciprocal axes of the conventional cell."]}, "run_times": {"relaxation_and_ground_state": ["The learned potential PET-MAD, first guess at the structure, which DFT may not use (4 atoms): 14 s on 4 vCPUs (AMD EPYC).", "Our DFT code, r²SCAN single point, 3 runs (4 atoms): from 5 s (100 k-points) to 7 s (578 k-points) on 4 vCPUs (AMD EPYC), summing to 19 s.", "Our DFT code, r²SCAN relaxation (4 atoms, 196 k-points, 5 steps): 8 s on 4 vCPUs (AMD EPYC).", "Our DFT code, r²SCAN single point with band energies, 3 runs (4 atoms, 196 k-points): from 6 s (bands at 24 k-points) to 7 s (bands at 65 k-points) on 4 vCPUs (AMD EPYC), summing to 20 s.", "Our DFT code, r²SCAN+SOC single point with band energies (4 atoms, 100 k-points, bands at 9 k-points): 6 s on 4 vCPUs (AMD EPYC).", "Together these used 4.5 vCPU-minutes."]}}